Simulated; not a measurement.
{"formula": "Na3BiSc2Se6", "space_group": "C2/m", "property": "refractive index and optical absorption", "method": {"name": "r²SCAN by independent particles, moved to HSE06's gap, without excitons, local fields, phonons or spin–orbit coupling", "program": "dft", "known_error": "In our tests on 54 crystals with direct gaps over 1.2 eV, it missed the refractive index measured below the gap by 3% on average, while Abbe numbers were about a quarter too high, and absorption near the edge was often only half the measured."}, "notes": ["If p, d or f levels of Bi form a band edge, spin–orbit coupling mixes them, which can brighten a weak or forbidden transition, though not one that parity forbids, and can shrink the spread between polarisations.", "The onsets share the error of HSE06's gap. In our tests on 56 compounds of Tl, Pb or Bi, HSE06 without spin–orbit coupling missed the measured gap by 0.5 eV on average, and was usually too wide.", "Coordinates of k are in the reciprocal axes of the conventional cell."], "caution": "Some of these results are doubtful; see the notes after them.", "values": {"refractive_index_at_long_wavelengths": 2.62, "electronic_permittivity": 6.85, "refractive_index_at_589_nm": 2.85, "refractive_index_at_589_nm_by_polarisation": {"perpendicular to the ab plane": 2.63, "along b": 2.96, "along a": 2.96}, "birefringence_at_long_wavelengths": 0.231, "birefringence_at_589_nm": 0.328, "abbe_number": 8.4, "onset_of_direct_absorption_at_1_per_μm_eV": 3.17, "onset_above_band_gap_eV": 0.37, "onset_of_direct_absorption_at_10_per_μm_eV": 3.25, "direct_absorption_at_589_nm_per_μm": 0, "efficiency_of_an_ideal_solar_cell_0.5_μm_thick_by_direct_absorption_percent": 2.6}, "structure": {"cell": {"a": 6.986, "b": 12.108, "c": 7.294, "beta": 108.76}, "sites": [["Na", "2a", 0, 0, 0], ["Na", "4g", 0, 0.3394, 0], ["Bi", "2d", 0, 0.5, 0.5], ["Sc", "4h", 0, 0.1677, 0.5], ["Se", "4i", 0.223, 0, 0.7242], ["Se", "8j", 0.2487, 0.1759, 0.2753]], "relaxed_in": "r²SCAN", "starting_structure": "a calculated one from the Alexandria database"}, "ground_state": {"method": "r²SCAN", "program": "dft", "energy_above_hull_meV_per_atom": 10, "magnetic_order": "none"}, "notes_on_the_results": {"notes": ["Every transition is moved up by 0.63 eV, which makes the least direct gap 3.15 eV, as in HSE06. The band gap in HSE06 is 2.80 eV, and without phonons nothing is absorbed between the two.", "The transition across r²SCAN's least direct gap, at a point near k = (0, 0.5, 0), is weak: its Kane energy 2|p|²/m is 0.53 eV, as a mean over polarisations. The first transition at that point whose mean Kane energy is 1 eV or more lies 0.29 eV higher. But absorption is strong just above that gap, so the transition across the least direct gap doesn't describe the edge.", "Some polarisation reaches 1 per μm at 3.15 eV, and at 3.27 eV all of them do, a spread of 0.12 eV. The first polarisation lies along b and the last perpendicular to the ab plane, 90° apart.", "Up to 10 eV, the mean ε₂, smoothed by 0.1 eV, has peaks of 8.9 at 3.7 eV and 15 at 4.7 eV.", "Sunlight (AM1.5G) offers 3.1 mA/cm² above the band gap of 2.80 eV, of which a film 500 nm thick on a mirror, with no reflection at its front, absorbs 1.1 by direct transitions. With only the radiative loss of a perfect absorber with that gap, a film's efficiency would be 2.6%. With so indirect a gap a real film also absorbs with a phonon's help, as silicon does, and could be far more efficient.", "Spin–orbit coupling, which is left out, narrows the least direct gap by 0.59 eV, and may move the onsets by as much. The Abbe number would be lower, with the edge so near to blue light. A solar cell's efficiency could be far from this one.", "The remaining notes are on the crystal's structure and ground state.", "Spin–orbit coupling narrows the gap in r²SCAN little, if at all. In our tests on such compounds of Pb, Bi or Po, that gap was typically 20 to 30% narrower than HSE06's, which may itself be too wide."]}, "run_times": {"this_property": ["HSE06 single point with band energies (12 atoms, 36 k-points, bands at 6 k-points): 25 s on 16 vCPUs (Intel Xeon).", "r²SCAN single point with independent-particle optics (12 atoms, 4×4×4 k-mesh, 144 bands, k·p interpolation between the k-points): 79 s on 4 vCPUs (AMD EPYC).", "r²SCAN single point with independent-particle optics (12 atoms, 4×4×4 k-mesh, 1 k-point for the optics, 35 empty bands): 24 s on 4 vCPUs (AMD EPYC).", "Together these used 14 vCPU-minutes."]}}